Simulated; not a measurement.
{"formula": "TiVMn2", "space_group": "P4/mmm", "property": "relaxed structure and formation energy", "method": {"name": "r²SCAN", "program": "dft", "known_error": "On magnetic metals in our tests, it missed measured formation enthalpies by 0.08 eV per atom and volumes by 2% on average. Its competing phases and elements may have used one too. Put on one zero, their energies agreed within 0.13 meV per atom in nine of ten, but about one magnetic run in fifty ended in another state."}, "notes": ["A learned potential took the relaxation's first steps, and DFT finished it. No distortion of lower symmetry was looked for, except any that an order of spins or orbitals brings, so the crystal may be unstable against one.", "The hull is built from a list of measured and predicted phases of these elements, in the same method. Most of those were relaxed by a learned potential and then loosely by DFT, which in a few left the potential's cell as it was.", "In our tests the cohesive energies of 22 transition metals missed by 0.4 eV per atom on average, and a compound carries its elements' errors in proportion.", "The states at the Fermi level are averaged over about 0.1 eV.", "The formation energy is relative to ω-Ti (lower in r²SCAN than its usual form), bcc V and antiferromagnetic δ-Mn (lower in r²SCAN than its usual form).", "r²SCAN can give a metal moments that are too large, or that the real one lacks, and can choose the wrong order."], "values": {"formation_energy_eV_per_atom": -0.177, "energy_above_hull_meV_per_atom": 6, "cohesive_energy_eV_per_atom": 4.13, "band_gap_eV": 0.0, "states_at_fermi_level_per_eV_per_atom": 0.65, "unenhanced_sommerfeld_coefficient_mJ_per_K2_per_mol_of_atoms": 1.53, "density_g_per_cm3": 6.45, "volume_Å3_per_atom": 13.43, "magnetic_order": "ferrimagnetic", "kind_of_order_is_decided_in_this_method": true, "net_moment_μB_per_formula_unit": 1.06, "dimensions_of_bonding": 3, "is_polar": false, "nearest_neighbours_Å": {"V–Mn": 2.55, "Ti–Mn": 2.64}, "neighbours": {"Ti": "8 Mn at 2.64 Å, 4 Ti at 2.97 Å and 2 V at 3.04 Å", "V": "8 Mn at 2.55 Å, 4 V at 2.97 Å and 2 Ti at 3.04 Å", "Mn": "4 V at 2.55 Å, 4 Ti at 2.64 Å and 5 Mn (1 at 2.89 and 4 at 2.97 Å)"}, "lowest_mixture_of_other_formulas": [{"formula": "Ti2VMn3", "space_group": "P4/mmm", "share_of_atoms": 0.5, "formation_energy_eV_per_atom": -0.166, "structure_is_from": "Alexandria"}, {"formula": "TiV2Mn3", "space_group": "P4/mmm", "share_of_atoms": 0.5, "formation_energy_eV_per_atom": -0.199, "structure_is_from": "OQMD"}], "energy_above_that_mixture_meV_per_atom": 6}, "structure": {"cell": {"a": 2.973, "c": 6.077}, "sites": [["Ti", "1a", 0, 0, 0], ["V", "1b", 0, 0, 0.5], ["Mn", "2h", 0.5, 0.5, 0.2622]], "relaxed_in": "r²SCAN", "before_relaxation": {"source": "a calculated one from the Open Quantum Materials Database", "space_group": "P4/mmm", "cell": {"a": 2.902, "c": 5.838}, "sites": [["Ti", "1a", 0, 0, 0], ["V", "1b", 0, 0, 0.5], ["Mn", "2h", 0.5, 0.5, 0.2608]]}}, "notes_on_the_results": {"notes": ["Another structure of this formula, one from the Materials Project in space group Fm-3m, lies 17 meV per atom above the crystal.", "The relaxed crystal is itself among the listed phases, one from OQMD."]}, "run_times": {"relaxation_and_ground_state": ["The learned potential PET-OMat, first guess at the structure, which DFT may not use (4 atoms): 9 s on 4 vCPUs (Intel Xeon).", "r²SCAN single point, 10 runs (spin-polarised): from 9 s (4 atoms, 192 k-points) to 72 s (4 atoms, 784 k-points, light settings) on 4 vCPUs (AMD EPYC), summing to 4.9 min.", "r²SCAN relaxation, 2 runs (4 atoms): 12 s (648 k-points, 6 steps) and 24 s (810 k-points, spin-polarised, 9 steps) on 4 vCPUs (AMD EPYC).", "r²SCAN relaxation, 2 runs (4 atoms): 11 s (4,096 k-points, 5 steps) and 30 s (3,872 k-points, spin-polarised, 10 steps) on 16 vCPUs (AMD EPYC).", "r²SCAN single point, 15 runs (light settings): from 6 s (4 atoms, 784 k-points) to 47 s (8 atoms, 400 k-points, spin-polarised) on 4 vCPUs (AMD EPYC), summing to 4.4 min.", "r²SCAN single point, 4 runs (8 atoms, 400 k-points, spin-polarised, light settings): 11 to 20 s each on 16 vCPUs (AMD EPYC), summing to 57 s.", "r²SCAN relaxation, 2 runs (8 atoms, 360 k-points, spin-polarised, 8 steps): 2.1 to 5.8 min each on 16 vCPUs (AMD EPYC).", "r²SCAN single point with band energies (4 atoms, 3,872 k-points, bands at 364 k-points, spin-polarised): 13 s on 16 vCPUs (AMD EPYC).", "Together these used 3.3 vCPU-hours."]}}